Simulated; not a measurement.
{"formula": "Au3In2Ga", "space_group": "C2/c", "property": "Mössbauer parameters", "of": {"nucleus": "197Au"}, "method": {"name": "r²SCAN", "program": "dft", "known_error": "Those of linear gold(I) were 11 to 38% too small, and those of square-planar gold(III) up to 1.9 mm/s off, most of all where the measured one is near zero."}, "notes": ["Spin–orbit coupling is left out, which can move the gradients at and beside Au and In. In our tests it moved some heavy elements' by next to nothing, and Bi's in Bi₂Se₃ by over half.", "The line was fitted to shifts from −1.47 to +2.45 mm/s, so one outside that range may be further off."], "caution": "Some of these results are doubtful; see the notes after them.", "values": {"sites": {"Au1": {"isomer_shift_mm_per_s": null, "quadrupole_splitting_mm_per_s": -1.2, "Vzz_1e21_V_per_m2": -11.1, "asymmetry": 0.38, "Vzz_axis": "at 22° to its shortest bond (to Ga)"}, "Au2": {"isomer_shift_mm_per_s": null, "quadrupole_splitting_mm_per_s": -1.22, "Vzz_1e21_V_per_m2": -11.1, "asymmetry": 0.48, "Vzz_axis": "at 41° to its shortest bond (to Ga)"}}}, "structure": {"cell": {"a": 6.557, "b": 12.377, "c": 6.763, "beta": 113.18}, "sites": [["Au", "4c", 0.25, 0.25, 0], ["Au", "8f", 0.1869, 0.0776, 0.4596], ["In", "4e", 0, 0.283, 0.25], ["In", "4e", 0, 0.5696, 0.25], ["Ga", "4e", 0, 0.8972, 0.25]], "relaxed_in": "r²SCAN", "starting_structure": "a calculated one from the Alexandria database"}, "ground_state": {"method": "r²SCAN", "program": "dft", "energy_above_hull_meV_per_atom": 60, "magnetic_order": "none"}, "notes_on_the_results": {"notes": ["The parameters are for atoms at rest. Velocities are for the γ ray of 77.3 keV. The splitting has the sign of eQVzz, for the ground level's tabulated quadrupole moment Q of +547 mb (Stone, IAEA, INDC(NDS)-0833, 2021). A site's number counts its element's sites in the structure's order.", "At Au1 the isomer shift comes out as +5.60 mm/s.", "At Au1, a coarser mesh of k-points changes the quadrupole splitting by 0.08 mm/s.", "At Au2 the isomer shift comes out as +4.64 mm/s.", "By Löwdin's projections in the DFT code, Au1's d orbitals hold 9.62 electrons, and dxy + dx²−y² − (dxz + dyz)/2 − dz² is +0.06, with z along the axis of Vzz; Au2's d orbitals hold 9.64 electrons, and dxy + dx²−y² − (dxz + dyz)/2 − dz² is +0.01, with z along the axis of Vzz. These counts move charge from anions to cations, so they compare only between sites with like neighbours, and to about 0.03 electron. A positive imbalance makes Vzz more positive, but uneven p orbitals, which aren't counted, often outweigh it.", "The isomer shift is against a source in Pt, from the density at the nucleus by a straight line that is fitted to the measured shifts of 12 sites. It misses those by nearly a fifth of their range, so the shift isn't given as a value.", "The remaining notes are on the crystal's structure and ground state.", "Another structure of this formula, one from Alexandria in space group Cmcm, lies 50 meV per atom below the crystal."]}, "run_times": {"this_property": ["r²SCAN single point with electric field gradients (12 atoms, 900 k-points): 46 s on 16 vCPUs (Intel Xeon).", "r²SCAN single point with electric field gradients on a coarser k-mesh as a check (12 atoms, 360 k-points): 2.4 min on 4 vCPUs (Intel Xeon).", "r²SCAN single point (12 atoms, 360 k-points): 31 s on 16 vCPUs (Intel Xeon).", "Together these used 30 vCPU-minutes."]}}